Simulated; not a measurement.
{"formula": "CaLa4Cu6S10", "space_group": "P-1", "property": "Seebeck coefficient against doping and temperature", "of": {"carriers": "electrons"}, "method": {"name": "Boltzmann equation at a constant relaxation time, on HSE06's bands with spin–orbit coupling, as our own script fitted them to its levels and r²SCAN's", "program": "The DFT code and BoltzTraP2 26.3.1", "known_error": "In our only tests with gaps over 1 eV in r²SCAN, on three oxides and TiCoSb, whose gaps reach 2.2 eV, it fell short of all 14 measured coefficients, typically by a third. Our checks add no k-points between the lines that a note describes, so a value can occasionally be off by several times what they show, above all where many bands cross near an edge, as in a supercell."}, "notes": ["Each mass is that of one parabolic band with as many electrons and the same conductivity or Seebeck coefficient.", "The values without an axis are for grains of all orientations side by side. In so low a symmetry the axes are the conductivity's principal ones, which are found anew at each doping and temperature.", "While one sign of carrier conducts, the coefficient depends on how the relaxation time changes with energy, and not on its length. The second set of values has scattering in proportion to the density of states, which in doped crystals missed measurements by more, nearly always falling short, and sometimes had the wrong sign.", "The highest power factor is sought among the dopings of 10¹⁷ to 10²¹ per cm³ that give the coefficient the carriers' own sign, and leave the Fermi level within 0.5 eV of the gap.", "Doping only moves the Fermi level in the static crystal's bands, which is crude at 10²¹ per cm³. Phonon drag and polarons are left out, and whether the crystal can be so doped or so heated isn't calculated.", "The remaining notes are on the crystal's structure and ground state.", "r²SCAN puts Cu's and Ag's filled d levels too high, so such a compound's gap is typically 0.6 to 1.1 eV too narrow, and can close."], "values": {"net_doping_per_cm3": [1e+18, 1e+19, 1e+20, 1e+21], "seebeck_coefficient_microvolt_per_K": {"300 K": [-588, -391, -205, -60], "600 K": [-684, -486, -290, -113], "900 K": [-735, -537, -340, -153]}, "seebeck_coefficient_with_scattering_by_density_of_states_microvolt_per_K": {"300 K": [-513, -317, -136, 8], "600 K": [-614, -416, -222, -55], "900 K": [-676, -478, -282, -105]}, "seebeck_coefficient_by_axis_microvolt_per_K": {"best conducting": {"300 K": [-595, -398, -213, -63], "600 K": [-690, -492, -296, -115], "900 K": [-737, -538, -341, -151]}, "second": {"300 K": [-557, -360, -174, -68], "600 K": [-659, -461, -268, -118], "900 K": [-744, -546, -350, -161]}, "third": {"300 K": [-623, -425, -230, -39], "600 K": [-699, -500, -302, -102], "900 K": [-723, -525, -327, -148]}}, "conductivity_over_relaxation_time_1e18_per_ohm_m_s": {"300 K": [0.029, 0.29, 2.7, 18], "600 K": [0.019, 0.19, 1.9, 13], "900 K": [0.014, 0.14, 1.3, 11]}, "conductivity_over_relaxation_time_by_axis_1e18_per_ohm_m_s": {"best conducting": {"300 K": [0.043, 0.43, 4.2, 30], "600 K": [0.03, 0.3, 3.0, 22], "900 K": [0.022, 0.22, 2.2, 18]}, "second": {"300 K": [0.028, 0.27, 2.4, 13], "600 K": [0.014, 0.14, 1.3, 9.9], "900 K": [0.0099, 0.099, 0.97, 8.1]}, "third": {"300 K": [0.016, 0.16, 1.6, 10], "600 K": [0.013, 0.13, 1.3, 8.2], "900 K": [0.0093, 0.093, 0.9, 6.8]}}, "fermi_level_above_the_conduction_band_bottom_eV": {"300 K": [-0.11, -0.05, 0.02, 0.13], "600 K": [-0.29, -0.17, -0.05, 0.1], "900 K": [-0.5, -0.32, -0.14, 0.06]}, "conductivity_mass_in_electron_masses": {"300 K": [0.98, 0.98, 1.0, 1.6], "600 K": [1.5, 1.5, 1.5, 2.1], "900 K": [2.0, 2.0, 2.1, 2.6]}, "seebeck_mass_in_electron_masses": {"300 K": [2.1, 2.1, 2.2, 2.0], "600 K": [2.2, 2.2, 2.2, 2.1], "900 K": [2.2, 2.2, 2.2, 2.1]}, "highest_power_factor_over_relaxation_time_1e10_W_per_m_K2_s": {"300 K": 13, "600 K": 21, "900 K": 26}, "doping_at_that_power_factor_per_cm3": {"300 K": 2e+20, "600 K": 4e+20, "900 K": 7e+20}, "seebeck_coefficient_at_that_power_factor_microvolt_per_K": {"300 K": -150, "600 K": -180, "900 K": -185}, "gap_of_these_bands_eV": 2.46}, "structure": {"cell": {"a": 6.647, "b": 7.354, "c": 8.931, "alpha": 95.66, "beta": 105.8, "gamma": 90.33}, "sites": [["Ca", "1a", 0, 0, 0], ["La", "2i", 0.2265, 0.4273, 0.3314], ["La", "2i", 0.4354, 0.0902, 0.7446], ["Cu", "2i", 0.0607, 0.8335, 0.4505], ["Cu", "2i", 0.161, 0.3958, 0.9274], ["Cu", "2i", 0.2725, 0.6993, 0.8476], ["S", "2i", 0.0318, 0.9046, 0.7042], ["S", "2i", 0.1774, 0.407, 0.6723], ["S", "2i", 0.1942, 0.6781, 0.0864], ["S", "2i", 0.3786, 0.207, 0.0778], ["S", "2i", 0.4131, 0.7711, 0.4989]], "relaxed_in": "r²SCAN", "starting_structure": "a guess, made by putting other elements into another crystal's structure, and relaxing or resizing it with learned potentials"}, "ground_state": {"method": "r²SCAN", "program": "dft", "energy_above_hull_meV_per_atom": 4, "magnetic_order": "none"}, "notes_on_the_results": {"notes": ["The bands are r²SCAN's, corrected by a fit to HSE06's own levels at 49 k-points. Near the edges the fit misses a point that is left out of it by about 10 meV, on average.", "The bands have a gap of 2.46 eV, against a gap of 1.79 eV in r²SCAN with spin–orbit coupling. HSE06 places f bands only roughly, so these results would be unreliable if the narrow f bands of La lay near a band edge, which this calculation doesn't tell.", "Within 0.3 eV of their bottom, the conduction bands have minima at the zone-boundary point k = (0, 0, 0.5) (one valley), at the zone-boundary point k = (0.5, 0, −0.5) (one valley, 0.02 eV higher) and at a point near k = (−0.45, 0.23, 0.56) (2 valleys, 0.20 eV higher). Here k is in the reciprocal axes of the conventional cell. Valleys with a barrier of under 15 meV between them count as one. Where two bands cross, the interpolation can make the crossing look like a valley.", "The sums count the calculated bands' states within 1.2 eV of the band edges, with BoltzTraP2's limit on the Fermi function's argument (fd._FD_XMAX) set to 60. For the second set, our script finds the mean squared velocity at each energy in bins of 0.005 meV, on up to eight randomly shifted k-meshes.", "BoltzTraP2 interpolated the bands from 1,300 k-points that symmetry leaves distinct, and misses further points near the edges by about 1 meV. The crystal's lattice planes lie up to 8.5 Å apart, so each k-point near a band edge was put on a line of 12 across the zone, at right angles to those planes. As a check, the sums were repeated with lines of half as many, and with a Fourier series that is smoother from one line to the next, each time with other random shifts. That changes the given tables of Seebeck coefficients and conductivities by 2% or less, with a coefficient's size taken as at least 86 μV/K and at most 500."]}, "run_times": {"this_property": ["r²SCAN+SOC single point with band energies, 12 runs (21 atoms, 30 k-points): from 47 s (bands at 7 k-points) to 2.6 min (bands at 59 k-points) on 16 vCPUs (Intel Xeon), summing to 21 min.", "Gaussian-process model of a hybrid's correction to the bands, 4 runs: 3 to 9 s each on 4 vCPUs, summing to 24 s.", "HSE06+SOC single point with band energies, 7 runs (21 atoms, 12 k-points, bands at 6 k-points, light settings): 2.4 to 3.5 min each on 32 vCPUs (Intel Xeon), summing to 20 min.", "r²SCAN+SOC single point with band energies, 14 runs (21 atoms, 30 k-points): from 79 s to 3.9 min (both of those: bands at 58 k-points) on 16 vCPUs (Intel Xeon), summing to 29 min.", "BoltzTraP2, band interpolation and Boltzmann transport, 3 runs (21 atoms, 17 bands): from 27 s to 33 s (both of those: 1,300 irreducible k-points) on 4 vCPUs (AMD EPYC), summing to 88 s.", "BoltzTraP2, band interpolation and search for valleys (21 atoms, 17 bands, 499 irreducible k-points): 7 s on 4 vCPUs (AMD EPYC).", "Together these used 24 vCPU-hours."]}}